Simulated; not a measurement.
{"formula": "Ba3SrSn4O12", "space_group": "Pmmm", "property": "electronic permittivity and Born charges", "method": {"name": "HSE06 perturbation theory, with the ions held, on the structure from r²SCAN", "program": "dft", "known_error": "In our tests of HSE06 on 19 crystals without moments, the electronic permittivity was typically 2% from the measured one, and at worst 35% too low."}, "notes": ["The indices and the reflectance, at normal incidence, hold well below the gap and above the vibrations, and the polarisability is by Clausius and Mossotti's relation. A single permittivity is a mean over directions, and the single index and the reflectance follow from the mean electronic permittivity. The principal indices are listed lowest first, and the birefringence is their spread.", "Tensors have x along a and y in the plane of a and b, and a Born tensor is that of the atom at its site's listed position, with a row for each direction of the field. An element's sites are numbered in the structure's order.", "The structure's stability wasn't tested in HSE06.", "The values leave out spin–orbit coupling.", "The remaining notes are on the crystal's structure and ground state.", "The gap of an oxide of Zn, Cd, In or tetravalent Sn in r²SCAN is often half the real one."], "caution": "Some of these results are doubtful; see the notes after them.", "values": {"electronic_permittivity": 4.02, "refractive_index": 2.01, "principal_refractive_indices": [2.005, 2.005, 2.006], "birefringence": 0.001, "reflectance_below_the_gap": 0.112, "electronic_polarisability_Å3_per_formula_unit": 33.3, "electronic_permittivity_tensor": [[4.02, 0, 0], [0, 4.02, 0], [0, 0, 4.02]], "born_charges_e": [{"site": "Ba1", "mean": 2.73, "tensor": [[2.77, 0, 0], [0, 2.77, 0], [0, 0, 2.65]]}, {"site": "Ba2", "mean": 2.73}, {"site": "Sr", "mean": 2.62, "tensor": [[2.58, 0, 0], [0, 2.59, 0], [0, 0, 2.69]]}, {"site": "Sn1", "mean": 4.44, "tensor": [[4.47, 0, 0], [0, 4.46, 0], [0, 0, 4.39]]}, {"site": "Sn2", "mean": 4.45, "tensor": [[4.41, 0, 0], [0, 4.31, 0], [0, 0, 4.61]]}, {"site": "Sn3", "mean": 4.44, "tensor": [[4.44, 0, 0], [0, 4.51, 0], [0, 0, 4.38]]}, {"site": "O1", "mean": -2.4, "tensor": [[-3.34, 0, 0], [0, -1.95, 0], [0, 0, -1.9]]}, {"site": "O2", "mean": -2.37, "tensor": [[-3.33, 0, 0], [0, -1.71, 0], [0, 0, -2.08]]}, {"site": "O3", "mean": -2.38, "tensor": [[-3.33, 0, 0], [0, -1.98, 0], [0, 0, -1.82]]}, {"site": "O4", "mean": -2.37, "tensor": [[-1.87, 0, 0], [0, -2.6, -0.74], [0, -0.76, -2.63]]}, {"site": "O5", "mean": -2.4, "tensor": [[-1.95, 0, 0], [0, -2.64, 0.69], [0, 0.67, -2.61]]}]}, "structure": {"cell": {"a": 4.112, "b": 5.82, "c": 11.631}, "sites": [["Ba", "1a", 0, 0, 0], ["Ba", "2r", 0, 0.5, 0.2518], ["Sr", "1c", 0, 0, 0.5], ["Sn", "1f", 0.5, 0.5, 0], ["Sn", "1h", 0.5, 0.5, 0.5], ["Sn", "2s", 0.5, 0, 0.2521], ["O", "1e", 0, 0.5, 0], ["O", "1g", 0, 0.5, 0.5], ["O", "2q", 0, 0, 0.2552], ["O", "4v", 0.5, 0.2458, 0.378], ["O", "4v", 0.5, 0.2498, 0.1258]], "relaxed_in": "r²SCAN", "starting_structure": "a calculated one from the Materials Project"}, "ground_state": {"method": "r²SCAN", "program": "dft", "energy_above_hull_meV_per_atom": 10, "magnetic_order": "none"}, "notes_on_the_results": {"notes": ["Those differ slightly, which adds to the error of any difference between the runs, and can by itself fail a check.", "The field's k-mesh was a little too coarse. So HSE06's response is corrected by two thirds of the change that r²SCAN shows from that mesh to a converged one, since HSE06's electronic permittivity changed by about that share in our tests. Uncorrected, the mean electronic permittivity is 4.00."]}, "run_times": {"this_property": ["HSE06 single point (20 atoms, 24 k-points): 35 s on 16 vCPUs (AMD EPYC).", "HSE06 DFPT permittivity and Born charges with their ground state (20 atoms, 24 k-points): 13 min on 16 vCPUs (AMD EPYC).", "r²SCAN DFPT permittivity and Born charges with their ground state (20 atoms, 24 k-points): 72 s on 16 vCPUs (AMD EPYC).", "r²SCAN DFPT permittivity and Born charges with their ground state (20 atoms, 60 k-points, further k-points of its own for the field's response): 60 s on 16 vCPUs (AMD EPYC).", "Together these used 4.2 vCPU-hours."]}}